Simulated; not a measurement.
{"film": "amorphous InGaZnO₄ of low density (4.75 g/cm³)", "defect": "an oxygen vacancy", "method": "Plane-wave PAW DFT in VASP 6.6.1, with the potentials In_d, Ga_d_GW, Zn, O and H, at 450 eV, in a periodic amorphous cell of about 72 metal atoms, made self-consistent at the one k-point (¼, ¼, ¼). Each run begins with a rough one in PBEsol, which in a charged cell gives a BRMIX warning, as it starts from neutral atoms. Every run is a single point at a structure that r²SCAN relaxed in our DFT code, in a cell that a learned potential had quenched. A defect's structure is a minimum from a search about one site. It needn't be the lowest there, nor its charge the stable one. The cell has one defect for about 100 O, and a uniform background cancels any charge. Its O are matched to the perfect film's by the least movement, which also names any vacant site, and a distance from the defect is from the nearest of that site and its H. The O K edge is the absorption of X-rays by one O's 1s electron, in the dipole approximation, as the mean of three polarisations. The cell is made self-consistent, without spin, with a whole 1s electron or half of one taken from that O and from the cell, in the meta-GGA r²SCAN or LAK. With that density held, the empty levels are found at four special k-points. A line's energy is its level, plus the cost in total energy of the whole hole in the same functional, plus one constant for each method, which puts crystalline ZnO's highest peak at 537.6 eV, the median of seven published spectra, which span 1.1 eV. Lines are Gaussians, 1 eV wide at half height, and there are no vibrations or excitations of a second electron. Everything is for 528 to 548 eV. The edge is where the cross-section first reaches 0.25 Mb, the mean energy is weighted by it, and a peak is a maximum that stands out by 3% of the highest. An initial-state shift is the depth of r²SCAN's 1s level with no hole, less the mean in the perfect cell. For that, the levels of the half of the atoms that lie furthest from the defect are aligned with the perfect cell's. The O is the hydroxyl's, or at a vacancy the one within 4 Å whose level the vacancy changes most, up or down. It's compared with the O at the same site of the perfect film. A film's spectrum would be the mean over all its O. In, Ga and Zn count as bonded to O within 2.65, 2.35 and 2.5 Å, and to H within 2.45, 2.2 and 2.25, and H to O within 1.3. Sites with no such form, which can be most of them, give no value. Two sites that lead to one form count once, and a quantity is over those that have it in all its methods.", "film's_making": "The film is modelled by 8 cubic, periodic and stoichiometric cells of 168 atoms, with no surface and no hydrogen of their own. A learned potential cooled each from a melt, at 10 K/ps from 1,900 to 700 K, in a swollen box that it then released, which left it less dense, with wider voids. r²SCAN relaxed the cells to zero pressure, though a cube keeps a shear stress of about 1 GPa, and aged them: it put a vacancy (neutral, and +2) or a proton at each O, or a hydride beside each metal atom, relaxed, undid that and relaxed again, and kept any form that was over 0.04 eV lower with no O–O or metal–metal bond. A wider search can still find lower ones. A sputtered or ALD film isn't made so, and its structure may differ.", "known_errors": "At three sites in r²SCAN with a whole hole, a 3×3×3 mesh in place of the four k-points changed the cross-section by 1% on average, and moved the edge and peaks by at most 0.1 eV, though a faint peak can come or go. No larger cell was tried, and no second code has repeated a spectrum.", "lab_check": "Six measured peaks of crystalline β-Ga₂O₃, In₂O₃ and Mg(OH)₂ were compared with our nearest ones. On the scale that we had fixed beforehand, from the highest peaks of ZnO and MgO, r²SCAN's with a whole hole were 1.0 eV off on average, or 30% of the peaks' spacing, which misses our bar of 15%. That matched different peaks of MgO, so after seeing the spectra we set the scale here on ZnO alone. On it the miss is 0.5 eV (15%) with a whole hole in either functional, which is no fresh test. Half a hole does as well on the oxides, but gives no separate first peak in the hydroxide. The heights weren't checked, and we found no measured spectrum of a film like these or of a defect.", "summary_of": "O K edges", "density_g/cm³": 4.75, "cells": 8, "the change from the perfect film in the edge of the most changed O within 4 Å at charge +2, in eV": {"values": 36, "how_many_of_those_are_of_a_form_that": {"lies over another that a wider search found at its site": 10, "leaves a lasting rearrangement of the film": 17, "relaxes to another structure in HSE06": 3}, "mean": {"r²SCAN, whole hole": -0.13, "r²SCAN, half a hole": -0.15, "LAK, whole hole": -0.16}, "standard_deviation": {"r²SCAN, whole hole": 0.51, "r²SCAN, half a hole": 0.49, "LAK, whole hole": 0.52}, "least": {"r²SCAN, whole hole": -1.16, "r²SCAN, half a hole": -1.02, "LAK, whole hole": -1.25}, "most": {"r²SCAN, whole hole": 0.81, "r²SCAN, half a hole": 0.82, "LAK, whole hole": 0.86}, "mean_by_the_atom's_neighbours,_or_for_a_hydroxyl's_H_by_its_O's": {"Ga2Zn (3 values)": {"r²SCAN, whole hole": 0.41, "r²SCAN, half a hole": 0.24, "LAK, whole hole": 0.4}, "In2Ga (5 values)": {"r²SCAN, whole hole": -0.44, "r²SCAN, half a hole": -0.43, "LAK, whole hole": -0.52}, "In3Zn (3 values)": {"r²SCAN, whole hole": -0.59, "r²SCAN, half a hole": -0.59, "LAK, whole hole": -0.66}, "InGa2 (6 values)": {"r²SCAN, whole hole": -0.49, "r²SCAN, half a hole": -0.51, "LAK, whole hole": -0.42}, "InGaZn (5 values)": {"r²SCAN, whole hole": 0.21, "r²SCAN, half a hole": 0.15, "LAK, whole hole": 0.16}}}, "the change from the perfect film in the edge of the most changed O within 4 Å at charge 0, in eV": {"values": 32, "how_many_of_those_are_of_a_form_that": {"leaves a lasting rearrangement of the film": 7, "relaxes to another structure in HSE06": 1, "lies over another that a wider search found at its site": 1}, "mean": {"r²SCAN, whole hole": -0.42, "r²SCAN, half a hole": -0.51, "LAK, whole hole": -0.42}, "standard_deviation": {"r²SCAN, whole hole": 0.4, "r²SCAN, half a hole": 0.38, "LAK, whole hole": 0.38}, "least": {"r²SCAN, whole hole": -1.38, "r²SCAN, half a hole": -1.51, "LAK, whole hole": -1.41}, "most": {"r²SCAN, whole hole": 0.25, "r²SCAN, half a hole": 0.23, "LAK, whole hole": 0.22}, "mean_by_the_atom's_neighbours,_or_for_a_hydroxyl's_H_by_its_O's": {"In2Ga (5 values)": {"r²SCAN, whole hole": -0.35, "r²SCAN, half a hole": -0.37, "LAK, whole hole": -0.31}, "In2Zn (5 values)": {"r²SCAN, whole hole": -0.39, "r²SCAN, half a hole": -0.52, "LAK, whole hole": -0.39}, "InGaZn (6 values)": {"r²SCAN, whole hole": -0.56, "r²SCAN, half a hole": -0.65, "LAK, whole hole": -0.56}}}, "the change from the perfect film in the mean energy of the most changed O within 4 Å at charge +2, in eV": {"values": 36, "how_many_of_those_are_of_a_form_that": {"lies over another that a wider search found at its site": 10, "leaves a lasting rearrangement of the film": 17, "relaxes to another structure in HSE06": 3}, "mean": {"r²SCAN, whole hole": -0.08, "r²SCAN, half a hole": -0.13, "LAK, whole hole": -0.1}, "standard_deviation": {"r²SCAN, whole hole": 0.22, "r²SCAN, half a hole": 0.26, "LAK, whole hole": 0.22}, "least": {"r²SCAN, whole hole": -0.57, "r²SCAN, half a hole": -0.76, "LAK, whole hole": -0.56}, "most": {"r²SCAN, whole hole": 0.42, "r²SCAN, half a hole": 0.37, "LAK, whole hole": 0.4}, "mean_by_the_atom's_neighbours,_or_for_a_hydroxyl's_H_by_its_O's": {"Ga2Zn (3 values)": {"r²SCAN, whole hole": 0.01, "r²SCAN, half a hole": -0.04, "LAK, whole hole": -0.01}, "In2Ga (5 values)": {"r²SCAN, whole hole": 0.01, "r²SCAN, half a hole": -0.03, "LAK, whole hole": -0.04}, "In3Zn (3 values)": {"r²SCAN, whole hole": -0.25, "r²SCAN, half a hole": -0.32, "LAK, whole hole": -0.26}, "InGa2 (6 values)": {"r²SCAN, whole hole": -0.12, "r²SCAN, half a hole": -0.21, "LAK, whole hole": -0.12}, "InGaZn (5 values)": {"r²SCAN, whole hole": -0.08, "r²SCAN, half a hole": -0.09, "LAK, whole hole": -0.1}}}, "the change from the perfect film in the mean energy of the most changed O within 4 Å at charge 0, in eV": {"values": 32, "how_many_of_those_are_of_a_form_that": {"leaves a lasting rearrangement of the film": 7, "relaxes to another structure in HSE06": 1, "lies over another that a wider search found at its site": 1}, "mean": {"r²SCAN, whole hole": -0.01, "r²SCAN, half a hole": -0.11, "LAK, whole hole": -0.02}, "standard_deviation": {"r²SCAN, whole hole": 0.19, "r²SCAN, half a hole": 0.21, "LAK, whole hole": 0.19}, "least": {"r²SCAN, whole hole": -0.36, "r²SCAN, half a hole": -0.53, "LAK, whole hole": -0.37}, "most": {"r²SCAN, whole hole": 0.4, "r²SCAN, half a hole": 0.46, "LAK, whole hole": 0.39}, "mean_by_the_atom's_neighbours,_or_for_a_hydroxyl's_H_by_its_O's": {"In2Ga (5 values)": {"r²SCAN, whole hole": 0.11, "r²SCAN, half a hole": 0.06, "LAK, whole hole": 0.11}, "In2Zn (5 values)": {"r²SCAN, whole hole": 0.08, "r²SCAN, half a hole": -0.01, "LAK, whole hole": 0.08}, "InGaZn (6 values)": {"r²SCAN, whole hole": -0.04, "r²SCAN, half a hole": -0.15, "LAK, whole hole": -0.04}}}, "the edge of the most changed O within 4 Å at charge +2, in eV": {"values": 36, "how_many_of_those_are_of_a_form_that": {"lies over another that a wider search found at its site": 10, "leaves a lasting rearrangement of the film": 17, "relaxes to another structure in HSE06": 3}, "mean": {"r²SCAN, whole hole": 531.69, "r²SCAN, half a hole": 531.67, "LAK, whole hole": 531.57}, "standard_deviation": {"r²SCAN, whole hole": 0.6, "r²SCAN, half a hole": 0.62, "LAK, whole hole": 0.63}, "least": {"r²SCAN, whole hole": 529.89, "r²SCAN, half a hole": 529.96, "LAK, whole hole": 529.71}, "most": {"r²SCAN, whole hole": 532.42, "r²SCAN, half a hole": 532.5, "LAK, whole hole": 532.36}, "mean_by_the_atom's_neighbours,_or_for_a_hydroxyl's_H_by_its_O's": {"Ga2Zn (3 values)": {"r²SCAN, whole hole": 532.03, "r²SCAN, half a hole": 532.2, "LAK, whole hole": 531.86}, "In2Ga (5 values)": {"r²SCAN, whole hole": 531.23, "r²SCAN, half a hole": 531.21, "LAK, whole hole": 531.08}, "In3Zn (3 values)": {"r²SCAN, whole hole": 530.87, "r²SCAN, half a hole": 530.78, "LAK, whole hole": 530.72}, "InGa2 (6 values)": {"r²SCAN, whole hole": 531.92, "r²SCAN, half a hole": 531.94, "LAK, whole hole": 531.91}, "InGaZn (5 values)": {"r²SCAN, whole hole": 531.99, "r²SCAN, half a hole": 531.95, "LAK, whole hole": 531.85}}}, "the edge of the most changed O within 4 Å at charge 0, in eV": {"values": 32, "how_many_of_those_are_of_a_form_that": {"leaves a lasting rearrangement of the film": 7, "relaxes to another structure in HSE06": 1, "lies over another that a wider search found at its site": 1}, "mean": {"r²SCAN, whole hole": 531.38, "r²SCAN, half a hole": 531.3, "LAK, whole hole": 531.29}, "standard_deviation": {"r²SCAN, whole hole": 0.49, "r²SCAN, half a hole": 0.55, "LAK, whole hole": 0.48}, "least": {"r²SCAN, whole hole": 530.36, "r²SCAN, half a hole": 530.16, "LAK, whole hole": 530.21}, "most": {"r²SCAN, whole hole": 532.58, "r²SCAN, half a hole": 532.73, "LAK, whole hole": 532.47}, "mean_by_the_atom's_neighbours,_or_for_a_hydroxyl's_H_by_its_O's": {"In2Ga (5 values)": {"r²SCAN, whole hole": 531.56, "r²SCAN, half a hole": 531.5, "LAK, whole hole": 531.5}, "In2Zn (5 values)": {"r²SCAN, whole hole": 530.97, "r²SCAN, half a hole": 530.75, "LAK, whole hole": 530.86}, "InGaZn (6 values)": {"r²SCAN, whole hole": 531.13, "r²SCAN, half a hole": 531.08, "LAK, whole hole": 531.04}}}, "the mean energy of the most changed O within 4 Å at charge +2, in eV": {"values": 36, "how_many_of_those_are_of_a_form_that": {"lies over another that a wider search found at its site": 10, "leaves a lasting rearrangement of the film": 17, "relaxes to another structure in HSE06": 3}, "mean": {"r²SCAN, whole hole": 538.47, "r²SCAN, half a hole": 538.73, "LAK, whole hole": 538.41}, "standard_deviation": {"r²SCAN, whole hole": 0.25, "r²SCAN, half a hole": 0.33, "LAK, whole hole": 0.25}, "least": {"r²SCAN, whole hole": 538.07, "r²SCAN, half a hole": 538.13, "LAK, whole hole": 538.02}, "most": {"r²SCAN, whole hole": 539.01, "r²SCAN, half a hole": 539.35, "LAK, whole hole": 538.98}, "mean_by_the_atom's_neighbours,_or_for_a_hydroxyl's_H_by_its_O's": {"Ga2Zn (3 values)": {"r²SCAN, whole hole": 538.52, "r²SCAN, half a hole": 538.89, "LAK, whole hole": 538.44}, "In2Ga (5 values)": {"r²SCAN, whole hole": 538.37, "r²SCAN, half a hole": 538.6, "LAK, whole hole": 538.29}, "In3Zn (3 values)": {"r²SCAN, whole hole": 538.09, "r²SCAN, half a hole": 538.2, "LAK, whole hole": 538.06}, "InGa2 (6 values)": {"r²SCAN, whole hole": 538.55, "r²SCAN, half a hole": 538.88, "LAK, whole hole": 538.51}, "InGaZn (5 values)": {"r²SCAN, whole hole": 538.55, "r²SCAN, half a hole": 538.86, "LAK, whole hole": 538.47}}}, "the mean energy of the most changed O within 4 Å at charge 0, in eV": {"values": 32, "how_many_of_those_are_of_a_form_that": {"leaves a lasting rearrangement of the film": 7, "relaxes to another structure in HSE06": 1, "lies over another that a wider search found at its site": 1}, "mean": {"r²SCAN, whole hole": 538.41, "r²SCAN, half a hole": 538.6, "LAK, whole hole": 538.35}, "standard_deviation": {"r²SCAN, whole hole": 0.2, "r²SCAN, half a hole": 0.26, "LAK, whole hole": 0.2}, "least": {"r²SCAN, whole hole": 538.08, "r²SCAN, half a hole": 538.07, "LAK, whole hole": 538.01}, "most": {"r²SCAN, whole hole": 539.02, "r²SCAN, half a hole": 539.23, "LAK, whole hole": 538.95}, "mean_by_the_atom's_neighbours,_or_for_a_hydroxyl's_H_by_its_O's": {"In2Ga (5 values)": {"r²SCAN, whole hole": 538.53, "r²SCAN, half a hole": 538.75, "LAK, whole hole": 538.48}, "In2Zn (5 values)": {"r²SCAN, whole hole": 538.36, "r²SCAN, half a hole": 538.43, "LAK, whole hole": 538.28}, "InGaZn (6 values)": {"r²SCAN, whole hole": 538.46, "r²SCAN, half a hole": 538.68, "LAK, whole hole": 538.39}}}}